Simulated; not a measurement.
{"formula": "Sr3As4", "space_group": "Fdd2", "property": "electric field gradients and quadrupole couplings", "method": {"name": "r²SCAN+rVV10", "program": "dft", "known_error": "In our tests on 74 crystals, 83 quadrupole couplings of various elements lay typically 10% from the measured ones, and within 25% four times in five, though small ones can be far off."}, "notes": ["The gradients are for atoms at rest. Vzz is the tensor's principal value of largest size. A coupling is the size of eQVzz/h, for the isotope's tabulated quadrupole moment Q (Stone, IAEA, INDC(NDS)-0833, 2021). A site's number counts its element's sites in the structure's order."], "caution": "The crystal's structure or ground state is in some doubt; see the notes after the results.", "structure": {"cell": {"a": 14.843, "b": 17.858, "c": 5.976}, "sites": [["Sr", "8a", 0, 0, 0], ["Sr", "16b", 0.002, 0.1672, 0.4744], ["As", "16b", 0.0859, 0.3298, 0.4813], ["As", "16b", 0.0858, 0.4978, 0.0012]], "relaxed_in": "r²SCAN+rVV10", "starting_structure": "a measured one from the Crystallography Open Database"}, "values": {"sites": {"Sr1": {"Vzz_1e21_V_per_m2": 3.27, "asymmetry": 0.59, "isotope": "87Sr", "quadrupole_coupling_size_MHz": 24.1, "highest_NQR_line_MHz": 3.9}, "Sr2": {"Vzz_1e21_V_per_m2": -2.29, "asymmetry": 0.3, "isotope": "87Sr", "quadrupole_coupling_size_MHz": 16.9, "highest_NQR_line_MHz": 2.79}, "As1": {"Vzz_1e21_V_per_m2": 29.3, "asymmetry": 0.13, "Vzz_axis": "towards a neighbouring As", "isotope": "75As", "quadrupole_coupling_size_MHz": 220, "highest_NQR_line_MHz": 110}, "As2": {"Vzz_1e21_V_per_m2": -27.3, "asymmetry": 0.53, "Vzz_axis": "at 90° to its shortest bond (to As)", "isotope": "75As", "quadrupole_coupling_size_MHz": 205, "highest_NQR_line_MHz": 107}}}, "ground_state": {"method": "r²SCAN+rVV10", "program": "dft", "energy_above_hull_meV_per_atom": 0, "magnetic_order": "none"}, "notes_on_the_results": {"notes": ["By Löwdin's projections, As1's p orbital along the axis of Vzz holds 0.95 electrons, and the two across it 1.43 each on average; As2's p orbital along the axis of Vzz holds 1.47 electrons, and the two across it 1.03 each on average. These counts move charge from anions to cations, so they compare only between sites with like neighbours, and to about 0.03 electron. They can explain a change of tens of percent in a gradient, but no smaller one.", "The remaining notes are on the crystal's structure and ground state.", "At its size, the gap in r²SCAN+rVV10 is typically 20 to 40% too narrow, by our tests, and can be under half the real one."]}, "run_times": {"this_property": ["r²SCAN+rVV10 single point with electric field gradients (14 atoms, 160 k-points): 11 s on 16 vCPUs (AMD EPYC).", "r²SCAN+rVV10 single point (14 atoms, 160 k-points): 35 s on 16 vCPUs (AMD EPYC).", "Together these used 12 vCPU-minutes."]}}